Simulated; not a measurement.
{"formula": "Sc2Mn2Ni15", "space_group": "R-3m", "property": "electric field gradients and quadrupole couplings", "method": {"name": "r²SCAN", "program": "our DFT code", "known_error": "In our tests on 74 crystals, none a known magnet or with a U, 83 quadrupole couplings lay typically 10% from the measured ones, but small ones can be far off, and in four salts with nearly degenerate d orbitals Fe's Mössbauer splittings were mostly 1.6 to 3 times too large."}, "notes": ["The gradients are for atoms at rest. Vzz is the tensor's principal value of largest size. A coupling is the size of eQVzz/h, for the isotope's tabulated quadrupole moment Q (Stone, IAEA, INDC(NDS)-0833, 2021). A site's number counts its element's sites in the structure's order.", "The gradients are those of the magnetic state, whose order, uneven filling of the orbitals or slight distortion can give a site a gradient or an asymmetry that the structure's symmetry forbids. Where it makes a site's atoms differ, the largest is given. An NQR line leaves out the hyperfine field of that order, which would split it.", "The remaining notes are on the crystal's structure and ground state.", "r²SCAN can give a metal moments that are too large, or that the real one lacks, and can choose the wrong order."], "caution": "Some of these results are doubtful; see the notes after them.", "structure": {"cell": {"a": 8.139, "c": 12.019}, "sites": [["Sc", "6c", 0, 0, 0.3492], ["Mn", "6c", 0, 0, 0.1042], ["Ni", "9d", 0.5, 0, 0.5], ["Ni", "18f", 0.304, 0, 0], ["Ni", "18h", 0.1647, 0.8353, 0.4883]], "relaxed_in": "r²SCAN", "starting_structure": "a calculated one from the Alexandria database"}, "values": {"sites": {"Sc": {"Vzz_1e21_V_per_m2": 2.11, "asymmetry": 0.0, "Vzz_axis": "along c (towards a neighbouring Mn)", "isotope": "45Sc", "quadrupole_coupling_size_MHz": 11.2, "highest_NQR_line_MHz": 2.41}, "Mn": {"Vzz_1e21_V_per_m2": 4.12, "asymmetry": 0.0, "isotope": "55Mn", "quadrupole_coupling_size_MHz": 32.9, "highest_NQR_line_MHz": 9.87}, "Ni1": {"Vzz_1e21_V_per_m2": -1.43, "asymmetry": 0.52, "isotope": "61Ni", "quadrupole_coupling_size_MHz": 5.6, "highest_NQR_line_MHz": 2.92}, "Ni2": {"Vzz_1e21_V_per_m2": 1.45, "asymmetry": 0.53, "isotope": "61Ni", "quadrupole_coupling_size_MHz": 5.67, "highest_NQR_line_MHz": 2.97}, "Ni3": {"Vzz_1e21_V_per_m2": -1.98, "asymmetry": 0.23, "isotope": "61Ni", "quadrupole_coupling_size_MHz": 7.76, "highest_NQR_line_MHz": 3.91}}}, "ground_state": {"method": "r²SCAN", "program": "our DFT code", "energy_above_hull_meV_per_atom": 63, "magnetic_order": "ferromagnetic"}, "notes_on_the_results": {"notes": ["The gradient at Ni1, Ni2 and Ni3 is less sure than the known error says. In our repeats of gradients over 0.3 × 10²¹ V/m² that passed our other checks, our DFT code's and VASP's sizes differed by over a quarter at 17 of 48 sites of Ni and 12 of 44 of Ir, against 4% of all others.", "At Mn, Ni1, Ni2 and Ni3, a coarser mesh of k-points may change the gradient by up to a quarter, or by 0.04 × 10²¹ V/m² where it is small."]}, "run_times": {"this_property": ["Our DFT code, r²SCAN single point with electric field gradients, 2 runs (19 atoms, spin-polarised): 2.3 min (400 k-points) and 3.9 min (832 k-points) on 16 vCPUs (Intel Xeon)."]}}